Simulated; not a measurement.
{"formula": "C15H14F3N3O3", "space_group": "P-1", "property": "Bader charges", "method": {"name": "r²SCAN+rVV10, with Bader's analysis of an all-electron density by linearised augmented plane waves (LAPW), on the structure that was relaxed by PAW", "program": "dft", "known_error": "We give no figure for the error by LAPW, which is used since the crystal has a C–C bond under 1.3 Å. How the electrons of a short C–C bond, triple or double, are divided between its two carbons is sensitive to the method and the basis, so those carbons' own charges are less sure than an element's mean."}, "notes": ["Sites are numbered by element in the order of the structure's list, and are given only where an element's atoms differ by 0.05 e or more.", "A Bader charge is not an oxidation state: in a salt it's usually smaller, and in an alloy it also counts how the atoms share the space.", "Our own script averages the atoms' charges, and gives any maximum of the density on a bond between two like atoms of a non-metal or metalloid to those atoms.", "The remaining notes are on the crystal's structure and ground state.", "In a crystal of molecules, the gap in r²SCAN+rVV10 was typically 35 to 45% narrower than by G₀W₀ in our tests."], "structure": {"cell": {"a": 6.156, "b": 9.426, "c": 13.139, "alpha": 74.94, "beta": 83.81, "gamma": 83.05}, "sites": [["C", "2i", 0.0093, 0.3164, 0.2833], ["C", "2i", 0.0195, 0.9403, 0.6332], ["C", "2i", 0.0358, 0.1526, 0.0854], ["C", "2i", 0.0535, 0.5591, 0.7616], ["C", "2i", 0.1294, 0.3236, 0.6383], ["C", "2i", 0.1294, 1.0103, 0.1278], ["C", "2i", 0.131, 0.4085, 0.8116], ["C", "2i", 0.1909, 0.832, 0.9137], ["C", "2i", 0.207, 0.0731, 0.8349], ["C", "2i", 0.251, 0.3229, 0.7348], ["C", "2i", 0.2824, 0.436, 0.5691], ["C", "2i", 0.3239, 0.1492, 0.359], ["C", "2i", 0.319, 0.6859, 0.9592], ["C", "2i", 0.3437, 0.981, 0.3871], ["C", "2i", 0.435, 0.4009, 0.6609], ["H", "2i", -0.0094, 0.3498, 0.8513], ["H", "2i", 0.0464, 0.6434, 0.3565], ["H", "2i", 0.1339, 0.2445, 0.055], ["H", "2i", 0.1575, 0.2167, 0.6192], ["H", "2i", 0.2057, 0.5492, 0.5525], ["H", "2i", 0.242, 0.4071, 0.8716], ["H", "2i", 0.3064, 0.987, 0.1294], ["H", "2i", 0.3552, 0.4119, 0.4954], ["H", "2i", 0.3414, 0.1942, 0.4262], ["H", "2i", 0.4183, 0.9375, 0.3211], ["H", "2i", 0.4279, 0.93, 0.4578], ["H", "2i", 0.4383, 0.1949, 0.2931], ["H", "2i", 0.4245, 0.6777, 0.3496], ["H", "2i", 0.4912, 0.4933, 0.6832], ["O", "2i", 0.1189, 0.9426, 0.4087], ["O", "2i", 0.2137, 0.9458, 0.6365], ["O", "2i", 0.3389, 0.1797, 0.7955], ["N", "2i", 0.0099, 0.8969, 0.1683], ["N", "2i", 0.0968, 0.1815, 0.3298], ["N", "2i", 0.3151, 0.9423, 0.8753], ["F", "2i", 0.1902, 0.5751, 0.9905], ["F", "2i", 0.4191, 0.6925, 0.044], ["F", "2i", 0.4768, 0.6493, 0.8889]], "relaxed_in": "r²SCAN+rVV10", "starting_structure": "a measured one from the Crystallography Open Database"}, "values": {"mean_charges_e": {"C": 0.58, "H": 0.04, "O": -1.18, "N": -1.25, "F": -0.67}, "charges_of_unlike_sites_e": {"C1": 0.05, "C2": 2.11, "C3": 0.0, "C4": 0.24, "C5": 0.03, "C6": 0.58, "C7": 0.13, "C8": 0.61, "C9": 1.74, "C10": 0.46, "C11": 0.03, "C12": 0.38, "C13": 1.87, "C14": 0.48, "C15": 0.03, "H1": 0.07, "H2": 0.01, "H3": 0.09, "H4": 0.04, "H5": 0.01, "H6": 0.05, "H7": 0.11, "H8": -0.01, "H9": 0.02, "H10": 0.06, "H11": 0.06, "H12": 0.08, "H13": 0.01, "H14": 0.0, "O1": -1.12, "O2": -1.26, "O3": -1.16, "N1": -1.22, "N2": -1.31, "N3": -1.23}, "mean_basin_volumes_Å3": {"C": 8.3, "H": 6.7, "O": 14.9, "N": 14.3, "F": 15.3}}, "ground_state": {"method": "r²SCAN+rVV10", "program": "dft", "energy_above_hull_meV_per_atom": 363, "magnetic_order": "none"}, "notes_on_the_results": {"notes": ["The DFT code warned that the density is so flat near the carbons of a short C–C bond that a maximum could easily appear or vanish there, and that even a small error or strain could then change such an atom's charge by over 1 e.", "The basins leave out 4% of the cell, where the density is under 0.001 electrons per bohr³.", "The remaining notes are on the crystal's structure and ground state.", "Its volume ends 5% smaller than in the measured structure from which it began. The calculation leaves out thermal and zero-point expansion."]}, "run_times": {"this_property": ["r²SCAN+rVV10 all-electron LAPW single point with Bader charges (76 atoms, 64 k-points): 15 min on 16 vCPUs (Intel Xeon)."]}}